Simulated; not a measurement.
{"property": "capture of carriers at a defect's level", "host": "monoclinic HfO₂", "formula": "HfO2", "space_group": "P2_1/c", "defect": "La on a site of Hf next to Ta on a site of Hf", "symbol": "La_Hf–Ta_Hf", "level": "(0/-1)", "series": ["Capture at the levels of La_Hf–Ta_Hf in monoclinic HfO₂", "Capture at the (0/-1) level of La_Hf in monoclinic HfO₂, alone and with a neighbouring defect", "Capture at the (0/-1) level of Ta_Hf in monoclinic HfO₂, alone and with a neighbouring defect"], "method": "Every value is calculated by DFT, and not measured, in our plane-wave PAW DFT code. Each is under its method's name: the screened hybrid HSE06; DD-r²SCAN, which is r²SCAN with a share of 1/ε∞ = 0.22 of unscreened exact exchange; the middle-range hybrid HISS; or plain r²SCAN, whose gap is too narrow. The cell has 144 sites, on r²SCAN's lattice, with one mean-value k-point and smooth cutoffs centred on 510 eV (HSE06 and HISS) and 540 eV (DD-r²SCAN and r²SCAN). Each charge's start came from a search of many sites, shapes and spins in r²SCAN and HSE06, on an earlier build. HSE06 relaxed those starts. To find two states that a downhill path joins, one charge's structure is then given the other charge and relaxed. Each method relaxed both states at those spins, and followed each along the line through the minima, with closed shells kept unpolarised. Lower electronic states were searched for at both minima's structures, and not at the other points. The points take a looser SCF tolerance than the default, which moved a test's energy by under 0.2 meV. Where the carrier leaves its orbital on the defect, the difference of the two curves is extended as a straight line. Levels have Kumagai and Oba's correction (Phys. Rev. B 89, 195205), and count from that method's own band edges. The ions beyond the cell are added, as a second vibration that a point charge displaces, to the relaxation energies, Huang–Rhys factors, light, barriers and cross-sections. Cross-sections follow Alkauskas, Yan and Van de Walle (Phys. Rev. B 90, 075202), on each method's anharmonic curves. All take HSE06's electron–phonon coupling with the bands within 26 meV of the edge, uncorrected for the cell's charge, and a point charge's Sommerfeld factor at HSE06's harmonic mean mass. That analysis is by our own code. There is no spin–orbit coupling, dispersion term, vibrational entropy or narrowing of the gap by vibrations.", "lab_check": {"result": "This kind missed most of the marks that were set before it was compared with measurements. Only its levels passed. The figures are HSE06's, mostly for Si, Ge and GaN, and no gate oxide or silicon nitride was checked.", "levels": "Passed in HSE06 and DD-r²SCAN, and missed in the other two. 55 of 57 were found, and missed by 0.13 eV on average (10% of the gap), and by up to 0.67. DD-r²SCAN's missed by 0.13, HISS's by 0.18 and r²SCAN's by 0.28. Differences within a host missed by 0.14 eV, which is 90% of their mean size, though those over 0.2 eV had the right sign in 93% of pairs. The only three in oxides (Ga₂O₃ and ZnO) were all about 0.4 eV too shallow (34 to 71% of their depth). HSE06's gaps of GaN and AlN are 8% too narrow, and the other hybrids' 5 to 16% too wide. Oxides' gaps may be further off.", "relaxation_energies": "Missed. 20 were too large by 0.17 eV on average (53% of the measured mean), as an offset and not a factor, and the other hybrids' were larger still. In GaN about 0.07 eV of that comes from how the measured ones are defined. Changes within a host were good to 28%, and those over 0.1 eV had the right sign in 96% of pairs. Ten phonon energies were 37% too low, largely as they leave out the ions beyond the cell.", "light": "Missed. All 16 energies were too low, by 0.45 eV on average (17%; DD-r²SCAN's missed by 12% and HISS's by 11%) and by up to 1.3 in ZnO, though changes over 0.2 eV within a host all had the right sign. Ten widths in GaN were within 11% on average, but their order was unreliable.", "cross_sections": "Missed badly. 30 of 44 got a value. The 16 that release under three times their relaxation energy were off by a median factor of 10, and by up to 10⁵. The other 14 were off by a median factor of about 6,000, and by up to 10¹⁰ or more, nearly all too low, as were all 7 at attractive centres.", "barriers": "Missed. The cross-sections' own had a value for only 11, which missed by 0.02 eV on average, or as much as their size. Of the 16 classical barriers on the curves, 8 were under 0.1 eV, and the rest were 0.12 to 2.3 eV. So a high barrier or a small cross-section here doesn't show that the real capture is slow."}, "known_error": "A random sample, of 69 levels of 25 defects, was repeated in HSE06 in a cell about twice as large, at one k-point. In gaps over 2 eV the levels moved by 0.3% of the gap on average, the relaxation energies by 1.5% of their mean and the barriers by 5% of theirs. In narrower gaps those were 1.3%, 7% and 27%, the last mostly in a few cases. Cross-sections typically moved under twofold, but at worst by over 10⁵ (in Ge). By the later, fuller set of those repeats, about one in nine distances between the minima, and one in seven Huang–Rhys factors, moved by 10% or more. Searching 26 crossings in all coordinates changed their barriers by about 20% of their mean, and lowered 5 by over 0.1 eV. In a small cell, VASP's HSE06 repeated 172 sums of the two relaxation energies to 0.3% of their mean in the wider gaps, and to 0.5% in the narrower. In one more it ended in another electronic state, and was 55% higher. A barrier that rests on an extended curve is rough. Searching 61 defects again, with three times the random moves, found a lower state at 7 of their 183 stable charges (4%).", "definitions": "Q is the mass-weighted distance along the straight line from the higher charge's minimum (x = 0) to the lower's (x = 1). A charge's relaxation energy is its energy at the other's structure above its own minimum. Its phonon energy is from the cell's curvature along Q about that minimum, and its Huang–Rhys factor counts the phonons in its relaxation. A barrier on the curves is the least classical energy at which the two states meet, with the carrier at its band's edge. Tunnelling or a crossing off the line can make a real activation energy far lower, and a repulsive centre's field adds to it. Marcus's is (released − λ)²/4λ, for the mean relaxation energy λ, where the two are within twofold. A capture is inverted if it releases more than the final charge's relaxation energy. Light's energies are vertical ones, between the level and that band's edge. They're given where they lie in the gap and both charges keep the carrier on the defect, and don't show that it glows. A width is at half height, for a Gaussian. It takes one vibration along the line for all those in the cell, and so is narrower than they would give wherever soft and stiff ones both take part. A cross-section is for direct capture by many phonons alone, into one final structure, and is the coefficient over √(3kT/m), with the density-of-states mass. It leaves out capture through excited or hydrogen-like states, other vibrations, Auger capture and light, so a real one can be far larger. The carrier is taken to be in its band, though many oxides trap holes by themselves. A host's atom between the sites, with an empty site beside it, has sometimes just swung aside by about 1 Å, with its bonds whole. A small v is a vacancy.", "notes_with_values_in_HSE06_unless_they_name_another_method": ["In this host HSE06 traps a hole with no defect, about 0.11 eV from its band's edge. So a defect binds one only by as much as its level is deeper than that."], "band_gap_eV": {"HSE06": 5.72, "DD-r²SCAN": 6.58, "HISS": 6.58, "r²SCAN": 4.59}, "level_above_valence_band_eV": {"HSE06": 4.78, "DD-r²SCAN": 5.17, "HISS": 5.3, "r²SCAN": 4.03}, "distance_between_the_minima_u½Å": {"HSE06": 1.65, "DD-r²SCAN": 1.68, "HISS": 1.63, "r²SCAN": 1.62}, "longest_move_of_an_atom_Å": {"HSE06": 0.13, "DD-r²SCAN": 0.13, "HISS": 0.13, "r²SCAN": 0.12}, "part_of_each_relaxation_energy_from_ions_beyond_the_cell_eV": 0.28, "states": [{"charge": 0, "net_spin_μB": 0, "structure_in_HSE06": "One Ta lies on a 7-fold site of Hf, with 7 O at 1.92 to 2.24 Å. One La lies on a 7-fold site of Hf, with 7 O at 2.24 to 2.44 Å. Those two atoms are 3.37 Å apart.", "relaxation_energy_eV": {"HSE06": 0.91, "DD-r²SCAN": 0.96, "HISS": 1.0, "r²SCAN": 0.82}, "phonon_energy_meV": {"HSE06": 45, "DD-r²SCAN": 46, "HISS": 49, "r²SCAN": 42}, "Huang_Rhys_factor": {"HSE06": 17.0, "DD-r²SCAN": 18.0, "HISS": 18.0, "r²SCAN": 16.0}}, {"charge": -1, "net_spin_μB": 1, "structure_in_HSE06": "One Ta lies on a 7-fold site of Hf, with 7 O at 1.98 to 2.25 Å. One La lies on a 7-fold site of Hf, with 7 O at 2.25 to 2.44 Å. Those two atoms are 3.35 Å apart.", "relaxation_is_a_rough_one_from_an_extended_curve_in": "r²SCAN", "relaxation_energy_eV": {"HSE06": 0.86, "DD-r²SCAN": 0.93, "HISS": 0.98, "r²SCAN": 0.73}, "phonon_energy_meV": {"HSE06": 43, "DD-r²SCAN": 44, "HISS": 47, "r²SCAN": 39}, "Huang_Rhys_factor": {"HSE06": 17.0, "DD-r²SCAN": 18.0, "HISS": 18.0, "r²SCAN": 15.0}}], "electron_capture": {"reaction": "La_Hf–Ta_Hf(0) + e⁻ → La_Hf–Ta_Hf(-1)", "centre": "neutral", "energy_released_eV": {"HSE06": 0.94, "DD-r²SCAN": 1.41, "HISS": 1.27, "r²SCAN": 0.55}, "barrier_rests_on_an_extended_curve_in": "HSE06, DD-r²SCAN and r²SCAN", "barrier_on_the_curves_eV": {"HSE06": 0.0, "DD-r²SCAN": 0.07, "HISS": 0.02, "r²SCAN": 0.01}, "Marcus's_barrier_eV": {"HSE06": 0.0, "DD-r²SCAN": 0.06, "HISS": 0.02, "r²SCAN": 0.02}, "emitted_light_eV": {"HSE06": 0.08, "DD-r²SCAN": 0.48, "HISS": 0.29}, "absorbed_light_that_frees_the_carrier_eV": {"HSE06": 1.85, "DD-r²SCAN": 2.37, "HISS": 2.28, "r²SCAN": 1.38}, "doubts_on_the_cross_section": "A value over 2.7e-14 cm² passes what s-wave scattering allows at 300 K, so it only shows that the capture is very fast.", "direct_multiphonon_cross_section_at_300_K_cm²": {"HSE06": 4.4e-14, "DD-r²SCAN": 1.1e-14, "HISS": 2.5e-14, "r²SCAN": 3e-14}, "its_range_among_the_hybrids_in_decades": 0.6, "in_HSE06": {"coupling_eV_per_u½Å": 0.075, "coupling_taken_at": "La_Hf–Ta_Hf(-1)", "Sommerfeld_factor_at_300_K": 1.0, "coefficient_at_300_K_cm³_per_s": 4.1e-07, "cross_section_cm²": {"150 K": 6.5e-14, "450 K": 3.3e-14}, "its_activation_energy_near_300_K_eV": -0.02}}, "hole_capture": {"reaction": "La_Hf–Ta_Hf(-1) + h⁺ → La_Hf–Ta_Hf(0)", "centre": "attractive", "energy_released_eV": {"HSE06": 4.78, "DD-r²SCAN": 5.17, "HISS": 5.3, "r²SCAN": 4.03}, "barrier_on_the_curves_eV": {"HSE06": "over 2.5", "DD-r²SCAN": "over 2.5", "HISS": "over 2.5", "r²SCAN": "over 2.5"}, "Marcus's_barrier_eV": {"HSE06": "over 2.5", "DD-r²SCAN": "over 2.5", "HISS": "over 2.5", "r²SCAN": "over 2.5"}, "emitted_light_eV": {"HSE06": 3.87, "DD-r²SCAN": 4.21, "HISS": 4.3, "r²SCAN": 3.21}, "its_width_at_0_K_eV": {"HSE06": 0.53, "DD-r²SCAN": 0.55, "HISS": 0.56, "r²SCAN": 0.51}, "absorbed_light_that_frees_the_carrier_eV": {"HSE06": 5.64, "DD-r²SCAN": 6.1, "HISS": 6.28}, "doubts_on_the_cross_section": "In HSE06 the capture releases over three times its relaxation energy, where one vibration gives far too little, and other routes usually take over. An attractive centre often captures much faster through its hydrogen-like states.", "direct_multiphonon_cross_section_at_300_K_cm²": {"HSE06": "under 1e-24", "DD-r²SCAN": "under 1e-24", "HISS": "under 1e-24", "r²SCAN": "under 1e-24"}, "in_HSE06": {"coupling_eV_per_u½Å": 0.012, "coupling_taken_at": "La_Hf–Ta_Hf(0)", "Sommerfeld_factor_at_300_K": 15.0}}, "agreement_between_methods": {"the_level_lies": {"in the gap's upper half": "HSE06, DD-r²SCAN, HISS and r²SCAN"}, "the_lower_barrier_on_the_curves_is": {"the electron's": "HSE06, DD-r²SCAN, HISS and r²SCAN"}, "the_electron's_capture_is": {"inverted": "HSE06, DD-r²SCAN and HISS", "not inverted": "r²SCAN"}, "the_hole's_capture_is": {"inverted": "HSE06, DD-r²SCAN, HISS and r²SCAN"}, "range_of_λ_among_the_hybrids_as_percent_of_its_mean": 11}, "atoms_in_HSE06": {"orbital_that_takes_the_carrier": "By Löwdin's projections at x = 0.5 and one k-point, which can make like atoms differ, it has 67% on Ta1 (mostly d), and 2% on the half of the atoms that is furthest from the defect.", "bonds_and_near_distances_that_change_most_Å_from_0_to_-1": ["Hf2–O1 2.113 → 2.012", "O1–Ta1 1.921 → 2.022", "O2–Ta1 1.959 → 2.041", "Hf3–O4 2.307 → 2.226", "O6–Ta1 2.168 → 2.247", "Hf1–O6 2.412 → 2.334"], "columns": "atom | place at x = 0, in Å from the defect's middle | move to x = 1, in Å | moments at x = 0 and 1, in μB | Bader charges likewise", "nearest_atoms": ["Ta1 | 1.22 -0.19 1.15 | 0.04 0.01 -0.04 | 0.00 0.68 | 3.09 2.67", "La1 | -1.22 0.19 -1.15 | 0.00 0.00 0.03 | 0.00 0.01 | 2.19 2.18", "O1 | -0.36 0.90 1.01 | -0.06 0.05 -0.01 | 0.00 0.03 | -1.29 -1.33", "O2 | 0.04 -1.62 1.78 | -0.02 -0.03 0.02 | 0.00 0.03 | -1.32 -1.35", "O3 | 0.72 -0.83 -0.64 | 0.06 0.07 -0.07 | 0.00 0.01 | -1.32 -1.33", "O4 | 1.86 1.27 2.48 | -0.03 0.05 0.05 | 0.00 0.02 | -1.38 -1.40", "O5 | 2.28 -1.17 2.71 | 0.02 -0.01 0.01 | 0.00 0.02 | -1.38 -1.40", "O6 | 2.87 -1.24 0.22 | 0.07 -0.06 -0.09 | 0.00 0.02 | -1.38 -1.39", "O7 | 2.25 1.37 -0.07 | 0.03 0.04 -0.01 | 0.00 0.02 | -1.40 -1.40", "O8 | -0.08 2.00 -1.84 | 0.00 0.00 -0.01 | 0.00 0.00 | -1.34 -1.35", "O9 | -2.07 -1.34 -2.65 | 0.00 0.00 0.01 | 0.00 0.00 | -1.40 -1.40", "O10 | -2.89 1.46 0.01 | -0.04 0.00 -0.01 | 0.00 0.00 | -1.40 -1.40", "O11 | -2.48 -1.40 0.17 | -0.01 -0.01 0.00 | 0.00 0.00 | -1.39 -1.40", "O12 | -2.48 1.40 -2.84 | 0.00 -0.01 0.01 | 0.00 0.00 | -1.40 -1.40", "Hf1 | 1.67 -2.37 -1.53 | 0.02 0.01 0.01 | 0.00 0.01 | 2.77 2.76", "Hf2 | -1.71 2.43 1.56 | 0.02 -0.02 -0.01 | 0.00 0.02 | 2.77 2.74", "Hf3 | 0.74 2.87 3.71 | 0.01 0.00 0.00 | 0.00 0.01 | 2.77 2.77"]}, "curves_in_HSE06": {"columns": "x | Q in u½Å | the cell's energy in eV above its own minimum, of La_Hf–Ta_Hf(0) | of La_Hf–Ta_Hf(-1). Brackets mark a point that the curve leaves out, as one charge's electrons are changing their state there or before it, and a dash one that wasn't obtained.", "points": ["-1.90 | -3.12 | 2.615 | –", "-1.41 | -2.33 | 1.412 | –", "-0.94 | -1.55 | 0.610 | –", "-0.47 | -0.77 | 0.146 | (1.141)", "0.00 | 0.00 | 0.000 | 0.579", "0.25 | 0.41 | 0.040 | 0.330", "0.50 | 0.82 | 0.160 | 0.148", "0.75 | 1.23 | 0.357 | 0.037", "1.00 | 1.65 | 0.629 | 0.000", "1.49 | 2.45 | 1.368 | 0.141", "2.00 | 3.30 | 2.447 | 0.601", "2.53 | 4.16 | 3.855 | 1.402", "3.08 | 5.06 | 5.658 | 2.605"]}, "host_crystal": {"primitive_cell_Å": ["5.1136 0.0000 -0.0068", "0.0000 5.1816 0.0000", "-0.8647 0.0000 5.2237"], "supercell_matrix": [[-1, 2, -1], [1, 2, 1], [2, -1, -1]], "nearest_image_Å": 12.4, "means_over_directions_in_r²SCAN": {"optical_permittivity": 4.55, "static_permittivity": 17.6, "mean_longitudinal_optical_phonon_meV": 83}, "masses_of_one_band_and_valley_in_HSE06": {"electron": {"density_of_states": 1.6, "harmonic_mean": 1.3}, "hole": {"density_of_states": 3.1, "harmonic_mean": 2.7}}}, "run_times": ["HSE06 relaxation and search for lower electronic states in our DFT code, 3 runs (144 atoms): 29 to 45 s each on one H100.", "HSE06 in our DFT code: both charges' relaxations, the points of both curves, and the searches for lower electronic states (144 atoms): 334 s on one H100.", "HSE06 relaxation of the perfect supercell, and band edges in the primitive cell, in our DFT code (144 atoms): 19 s on one H200.", "HSE06 electron–phonon couplings with the band edges in our DFT code (144 atoms): 174 s on one H100.", "DD-r²SCAN in our DFT code: both charges' relaxations, the points of both curves, and the searches for lower electronic states (144 atoms): 436 s on one H100.", "DD-r²SCAN relaxation of the perfect supercell, and band edges in the primitive cell, in our DFT code (144 atoms): 17 s on one H200.", "HISS in our DFT code: both charges' relaxations, the points of both curves, and the searches for lower electronic states (144 atoms): 340 s on one H100.", "HISS relaxation of the perfect supercell, and band edges in the primitive cell, in our DFT code (144 atoms): 49 s on one H200.", "r²SCAN in our DFT code: both charges' relaxations, the points of both curves, and the searches for lower electronic states (144 atoms): 1,025 s on 32 vCPUs (Intel Xeon 6975P-C).", "r²SCAN relaxation of the perfect supercell, and band edges in the primitive cell, in our DFT code (144 atoms): 20 s on 32 vCPUs (AMD EPYC)."]}